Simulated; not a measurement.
{"formula": "NiRhO2", "space_group": "Pmmm", "property": "relaxed structure and formation energy", "method": {"name": "r²SCAN+U (U = 2.4 eV on Ni)", "program": "dft", "known_error": "On oxides and halides with a U in our tests, it missed measured formation enthalpies by 0.03 eV per atom and volumes by 1% on average. Its competing phases and elements may have used any of our builds. Put on one zero, their energies agreed within 0.13 meV per atom in nine of ten, but about one magnetic run in fifty ended in another state."}, "notes": ["A learned potential took the relaxation's first steps, and DFT finished it. No distortion of lower symmetry was looked for, except any that an order of spins or orbitals brings, so the crystal may be unstable against one.", "The hull is built from a list of measured and predicted phases of these elements, in the same method. Most of those were relaxed by a learned potential and then loosely by DFT, which in a few left the potential's cell as it was.", "The energies of the metals with a U, and of O₂, F₂ and Cl₂, each have a shift that is fitted to measured formation enthalpies.", "The states at the Fermi level are averaged over about 0.1 eV.", "The formation energy is relative to Ni's fitted energy, fcc Rh and O₂'s fitted energy."], "caution": "Some of these results are doubtful; see the notes after them.", "structure": {"cell": {"a": 2.708, "b": 3.086, "c": 5.158}, "sites": [["Ni", "1a", 0, 0, 0], ["Rh", "1h", 0.5, 0.5, 0.5], ["O", "2s", 0.5, 0, 0.2461]], "relaxed_in": "r²SCAN+U (U = 2.4 eV on Ni)", "before_relaxation": {"source": "a calculated one from the Alexandria database", "space_group": "Pmmm", "cell": {"a": 2.743, "b": 3.135, "c": 5.198}, "sites": [["Ni", "1a", 0, 0, 0], ["Rh", "1h", 0.5, 0.5, 0.5], ["O", "2s", 0.5, 0, 0.2466]]}}, "values": {"formation_energy_eV_per_atom": -0.85, "energy_above_hull_meV_per_atom": 176, "band_gap_eV": 0.0, "states_at_fermi_level_per_eV_per_atom": 0.44, "unenhanced_sommerfeld_coefficient_mJ_per_K2_per_mol_of_atoms": 1.03, "density_g_per_cm3": 7.46, "volume_Å3_per_atom": 10.78, "magnetic_order": "none", "list_of_orders": [{"order": "no moments", "energy_meV_per_magnetic_atom": 0}, {"order": "parallel spins (1.5 μB on Ni)", "energy_meV_per_magnetic_atom": 587}, {"order": "spins opposed in none of the Ni–Ni pairs at 2.70 Å, all at 3.09 Å and all at 5.16 Å (1.5 μB on Ni)", "energy_meV_per_magnetic_atom": 593}, {"order": "spins opposed in none of the Ni–Ni pairs at 2.70 Å, all at 3.09 Å and none at 5.16 Å (1.4 μB on Ni)", "energy_meV_per_magnetic_atom": 598}, {"order": "spins opposed in all of the Ni–Ni pairs at 2.70 Å, all at 3.09 Å and all at 5.16 Å (1.5 μB on Ni)", "energy_meV_per_magnetic_atom": 667}], "dimensions_of_bonding": 3, "is_polar": false, "nearest_neighbours_Å": {"Ni–O": 1.86, "Rh–O": 2.02}, "neighbours": {"Ni": "4 O at 1.86 Å [NiO₄ square, angles 86 to 94°]", "Rh": "4 O at 2.02 Å and 2 Rh at 2.71 Å [RhO₄ square, angles 81 to 99°]", "O": "2 Ni at 1.86 Å and 2 Rh at 2.02 Å"}, "shortest_distances_of_other_pairs_Å": {"Ni–Ni": 2.71, "Ni–Rh": 3.3}, "lowest_mixture_of_other_formulas": [{"formula": "NiO", "space_group": "Fm-3m", "share_of_atoms": 0.5, "formation_energy_eV_per_atom": -1.234, "structure_is_from": "the Materials Project"}, {"formula": "Rh2O3", "space_group": "Pbcn", "share_of_atoms": 0.417, "formation_energy_eV_per_atom": -0.983, "structure_is_from": "the Materials Project"}, {"formula": "Rh", "share_of_atoms": 0.083}], "energy_above_that_mixture_meV_per_atom": 176}, "notes_on_the_results": {"notes": ["Through its 4 O, Ni shares edges with 2 Ni, and corners with 8 Rh. Through its 4 O, Rh shares edges with 2 Rh, and corners with 8 Ni.", "Another structure of this formula, one from Alexandria in space group R-3m, lies 42 meV per atom below the crystal. That structure has a formation energy of −0.892 eV per atom and 10.7 Å³ per atom, and is listed with 4 atoms in its primitive cell. On its own mesh of k-points, that structure's gap is zero in r²SCAN+U (a full calculation may find another magnetic order, and a gap that differs by about 1 eV).", "This is the lowest state found from 14 collinear starts. The list's distances and energies, per Ni, are from rougher runs with fewer k-points, on the structure relaxed from parallel spins. With the two compared states relaxed and with the full k-points, this state lies 365 meV per Ni below parallel spins. The list leaves out further states, from +600 up.", "Occupations of the d shells' natural orbitals, out of 1 for each spin, with U = 2.4 eV on Ni: Ni, 0.99 × 2, 0.98, 0.92, 0.38 in both spins.", "The crystal comes out as a metal with its U, which suits insulators: a U favours moments, and an order of charges or orbitals that would open a gap can be missed."]}, "run_times": {"relaxation_and_ground_state": ["The learned potential PET-OMat, first guess at the structure, which DFT may not use (4 atoms): 11 s on 4 vCPUs (AMD EPYC).", "r²SCAN+U single point, 34 runs: from 3 s (4 atoms, 640 k-points, light settings) to 23 s (8 atoms, 288 k-points, spin-polarised, light settings) on 4 vCPUs, summing to 7.2 min.", "r²SCAN+U relaxation (4 atoms, 840 k-points, 6 steps): 17 s on 4 vCPUs (Intel Xeon).", "r²SCAN+U relaxation, 17 runs: from 11 s (4 atoms, 800 k-points, spin-polarised, 5 steps) to 2.2 min (8 atoms, 2,496 k-points, spin-polarised, 7 steps) on 16 vCPUs, summing to 12 min.", "r²SCAN+U single point with band energies (4 atoms, 4,992 k-points, bands at 750 k-points): 7 s on 16 vCPUs (AMD EPYC).", "Together these used 3.7 vCPU-hours."]}}